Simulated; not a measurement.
{"formula": "C11H14O3S2", "space_group": "P2_1", "property": "relaxed structure and formation energy", "method": {"name": "r²SCAN+rVV10", "program": "dft", "known_error": "On molecular and organic crystals with hydrogen in our tests, none with a Hubbard U, it put 14 formation energies 0.1 eV per atom below their measured enthalpies, and made volumes 5% too small, on average. Its competing phases and elements may have used any of our builds. Put on one zero, their energies agreed within 0.13 meV per atom in nine of ten, but about one magnetic run in fifty ended in another state."}, "notes": ["The hull is built from a list of measured and predicted phases of these elements, in the same method. Most of those were relaxed by a learned potential and then loosely by DFT, which in a few left the potential's cell as it was.", "The formation energy leaves out zero-point energy, which matters with so much hydrogen.", "The cohesive energy is relative to free atoms, and not to free molecules.", "An organic compound can lie far above the hull and still keep, since its bonds change only over high barriers.", "The groups are judged by their atoms' distances, and leave out bonds to metals.", "A label such as C1 counts that element's sites, in the structure's order.", "The formation energy is relative to graphite, H₂ molecules, O₂ molecules and orthorhombic S₈.", "Our list of phases has no other structure of this formula, so none was compared.", "In a crystal of molecules, the gap in r²SCAN+rVV10 was typically 35 to 45% narrower than by G₀W₀ in our tests."], "caution": "Some of these results are doubtful; see the notes after them.", "values": {"formation_energy_eV_per_atom": -0.24, "energy_above_hull_meV_per_atom": 166, "cohesive_energy_eV_per_atom": 4.65, "band_gap_eV": 3.44, "gap_is_direct": false, "least_direct_gap_eV": 3.52, "density_g_per_cm3": 1.47, "volume_Å3_per_atom": 9.74, "magnetic_order": "none", "covalent_groups_of_non_metals_per_formula_unit": {"C11H14O3S2": 1}, "dimensions_of_bonding": 0, "is_polar": true, "nearest_neighbours_Å": {"C–H": 1.08, "C–O": 1.21, "C–C": 1.39, "O–S": 1.45, "C–S": 1.76}, "neighbours": {"C1 and C3": "3 H at 1.09 Å and 1 C at 1.50 to 1.52 Å", "C2 and C11": "2 H at 1.09 Å (109 to 111° apart), 1 C at 1.51 to 1.52 Å and 1 S at 1.78 to 1.80 Å (C–C–S 109 to 111°)", "C4, C6, C7 and C10": "1 H at 1.08 Å and 2 C at 1.39 to 1.40 Å (C–C–C 119 to 121°)", "C5": "3 C (2 at 1.40 and 1 at 1.50 Å)", "C8": "2 C at 1.39 Å (120° apart) and 1 S at 1.77 Å", "C9": "1 O at 1.21 Å, 1 C at 1.51 Å (O–C–C 123°) and 1 S at 1.76 Å", "H1, H2, H3, H4, H5, H6, H7, H8, H9, H10, H11, H12, H13 and H14": "1 C at 1.08 to 1.09 Å", "O1": "1 C at 1.21 Å", "O2 and O3": "1 S at 1.45 Å", "S1": "2 O at 1.45 Å (118° apart) and 2 C at 1.78 and 1.80 Å", "S2": "2 C at 1.76 and 1.77 Å (105° apart)"}, "lowest_mixture_of_other_formulas": [{"formula": "CH4", "space_group": "I-43m", "share_of_atoms": 0.333, "formation_energy_eV_per_atom": -0.258, "structure_is_from": "the Materials Project"}, {"formula": "H2O", "space_group": "R-3", "share_of_atoms": 0.3, "formation_energy_eV_per_atom": -1.067, "structure_is_from": "the Materials Project"}, {"formula": "C", "share_of_atoms": 0.3}, {"formula": "S", "share_of_atoms": 0.067}], "energy_above_that_mixture_meV_per_atom": 166}, "structure": {"cell": {"a": 8.564, "b": 5.925, "c": 12.03, "beta": 106.78}, "sites": [["C", "2a", 0.0302, 0.0486, 0.3513], ["C", "2a", 0.1566, 0.0717, 0.4691], ["C", "2a", 0.1093, 0.5, 0.1864], ["C", "2a", 0.1759, 0.3547, 1.0091], ["C", "2a", 0.1812, 0.5296, 0.0878], ["C", "2a", 0.2429, 0.3795, 0.9177], ["C", "2a", 0.2557, 0.732, 0.0721], ["C", "2a", 0.3184, 0.5821, 0.9043], ["C", "2a", 0.3572, 0.8465, 0.7225], ["C", "2a", 0.3252, 0.7593, 0.9819], ["C", "2a", 0.4398, 0.8859, 0.6291], ["H", "2a", -0.0476, 0.9018, 0.3487], ["H", "2a", 0.0462, 0.6987, 0.6649], ["H", "2a", -0.0029, 0.4009, 0.1603], ["H", "2a", 0.1022, 0.0591, 0.5404], ["H", "2a", 0.0874, 0.0351, 0.2815], ["H", "2a", 0.0823, 0.6616, 0.2199], ["H", "2a", 0.1172, 0.1968, 1.0191], ["H", "2a", 0.2261, 0.2289, 0.4783], ["H", "2a", 0.1939, 0.4116, 0.259], ["H", "2a", 0.2376, 0.2423, 0.8573], ["H", "2a", 0.261, 0.8697, 0.1325], ["H", "2a", 0.3843, 0.9164, 0.9719], ["H", "2a", 0.4874, 0.0581, 0.6335], ["H", "2a", 0.5354, 0.7621, 0.6315], ["O", "2a", 0.2577, 0.9765, 0.7403], ["O", "2a", 0.2172, 0.6348, 0.484], ["O", "2a", 0.3944, 0.8819, 0.4052], ["S", "2a", 0.3, 0.8484, 0.4866], ["S", "2a", 0.4208, 0.5913, 0.7963]], "relaxed_in": "r²SCAN+rVV10", "before_relaxation": {"source": "a measured one from the Crystallography Open Database", "space_group": "P2_1", "cell": {"a": 9.113, "b": 5.643, "c": 12.636, "beta": 101.07}, "sites": [["C", "2a", 0.035, 0, 0.3547], ["C", "2a", 0.135, 0.0588, 0.4625], ["C", "2a", 0.1389, 0.4866, 0.1699], ["C", "2a", 0.1803, 0.3863, 0.9848], ["C", "2a", 0.2009, 0.5399, 0.0703], ["C", "2a", 0.2425, 0.4294, 0.8958], ["C", "2a", 0.284, 0.7377, 0.0624], ["C", "2a", 0.3269, 0.6267, 0.8906], ["C", "2a", 0.3292, 0.8839, 0.7045], ["C", "2a", 0.3488, 0.7848, 0.9744], ["C", "2a", 0.4008, 0.9473, 0.6098], ["H", "2a", 0.0203, 0.8317, 0.349], ["H", "2a", 0.0599, 0.5772, 0.65], ["H", "2a", 0.066, 0.3623, 0.1546], ["H", "2a", 0.0798, 0.0377, 0.5203], ["H", "2a", 0.0816, 0.0541, 0.2971], ["H", "2a", 0.0925, 0.6264, 0.1918], ["H", "2a", 0.1231, 0.2505, 0.987], ["H", "2a", 0.167, 0.2227, 0.4628], ["H", "2a", 0.2185, 0.4373, 0.2269], ["H", "2a", 0.2269, 0.3227, 0.8386], ["H", "2a", 0.2977, 0.8459, 0.119], ["H", "2a", 0.4058, 0.9207, 0.9721], ["H", "2a", 0.4185, 0.1168, 0.6106], ["H", "2a", 0.4972, 0.869, 0.6185], ["O", "2a", 0.2165, 0.9739, 0.7195], ["O", "2a", 0.2446, 0.6332, 0.4898], ["O", "2a", 0.3821, 0.9242, 0.4044], ["S", "2a", 0.2938, 0.8686, 0.4834], ["S", "2a", 0.4257, 0.6531, 0.7838]]}}, "measured": ["Measured at 291 K: a = 9.113 Å, b = 5.643 Å, c = 12.636 Å and β = 101.07° (Zukerman-Schpector et al., Zeitschrift für Kristallographie - New Crystal Structures 216, 583, 2001; COD 8101097). The relaxed volume is 8.3% smaller. In the measured cell, the relaxed fractional coordinates put the farthest atom 0.79 Å from its measured place. One C atom's 2 nearest C in the measured crystal lie at a mean of 1.37 Å, and in the relaxed one the same atoms lie at a mean of 1.39 Å. One S atom's 2 nearest O in the measured crystal lie at a mean of 1.42 Å, and in the relaxed one the same atoms lie at a mean of 1.45 Å. Either the calculation or the measurement may be at fault, since published coordinates are often much less sure than the cell."], "notes_on_the_results": {"notes": ["DFT reaches this structure both by itself and after a learned potential has taken the relaxation's first steps. No distortion of lower symmetry was looked for, except any that an order of spins or orbitals brings, so the crystal may be unstable against one.", "The crystal's relaxation moved far from the starting structure.", "Its volume ends 8% smaller and its cell's a ends 6% shorter than in the measured structure from which it began. The calculation leaves out thermal and zero-point expansion.", "The strongest bonds, judged by their lengths, form separate C₁₁H₁₄O₃S₂ groups, and the shortest contact between those is H–O at 2.15 Å. Between atoms other than H it is C–O at 3.23 Å.", "No moments survive from a start with parallel spins.", "The band gap is indirect, from the zone-boundary point k = (0, 0, 0.5) to a point near k = (0.02, 0.37, −0.5). The least direct gap lies at a point near k = (0, 0.2, 0.49). Here k is in the reciprocal axes of the conventional cell."]}, "run_times": {"relaxation_and_ground_state": ["The learned potential PET-MAD, first guess at the structure, which DFT may not use (60 atoms): 33 s on 4 vCPUs (AMD EPYC).", "r²SCAN+rVV10 single point, 2 runs (60 atoms, 18 k-points, spin-polarised): 22 s each on 16 vCPUs (AMD EPYC).", "r²SCAN+rVV10 relaxation, 5 runs (60 atoms): from 13 s (12 k-points, 2 steps) to 59 s (18 k-points, 19 steps) on 16 vCPUs (AMD EPYC), summing to 2.7 min.", "r²SCAN+rVV10 single point with band energies, 3 runs (60 atoms, 18 k-points): from 16 s (bands at 15 k-points) to 30 s (bands at 56 k-points) on 16 vCPUs (AMD EPYC), summing to 73 s.", "Together these used 76 vCPU-minutes."]}}